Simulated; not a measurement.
{"material": "amorphous SiO₂/largely crystalline HfO₂ with an oxide layer of 50% Y and 50% Zr", "family": "dipole layers between amorphous silica and largely crystalline hafnia", "design": {"dopant": "Y", "codopant": "Zr", "share": 50}, "added_cations_1e14_per_cm2": {"Y": 3.63, "Zr": 3.63}, "method": "Learned potentials made this structure. NEP89 quenched the two films, and PET-MAD relaxed them, and then, with every mass set to 25 u, melted the middle of the stack at 5000 K, held it at 3200 K for 4.5 ps, cooled it to 1400 K in 9 ps and then to 100 K, and relaxed it. r²SCAN at 500 eV (PAW, Γ point, dipole correction) then relaxed it for up to 12 steps, towards 0.12 eV/Å. Atoms tagged 0 stayed where the potentials put them, and those tagged 2 moved as one body. The undoped stacks' and crystalline oxides' values were calculated beforehand in the DFT code, with the same PAW files. A threshold shift is the vacuum step of a blank, which is the same stack with a layer of HfO₂, less this stack's.", "check_against_measurements": "This method missed its check: for six elements, differences between mean shifts were 0.32 V off, where 0.25 was allowed and predicting no change gives 0.44. That supports a large change's direction, and not its size. The other quantities are unchecked. Measured with Y alone, in other stacks: −0.14 V for 0.1 nm of its oxide, and −0.22 V for 0.7 nm (Zheng et al., IEEE Transactions on Electron Devices, 2022). No measured shift was compared for Zr.", "limits": "There is no silicon channel, gate metal or fixed charge, and the layer was put at the interface by hand. The potentials have no explicit long-range electrostatics. PET-MAD's energies favour large dipoles more than r²SCAN's do, so it probably exaggerates differences between layers. The slab's free faces can set its gap. The melt's height is fixed by an assumed volume for each oxide, which the added thickness mostly repeats.", "note": "This is one small glass. Its step scatters from glass to glass by 0.6 to 1.2 V, depending on the layer, so only the mean of many is a prediction. A state's shares are as the DFT code divides it among the atoms, and another division would give other shares.", "zero_of_the_shifts": "The blank only adds HfO₂ to HfO₂, which should shift nothing, yet its vacuum step lies 0.26 ± 0.05 V from that of the stack with no layer, for an unknown cause. So the zero of these shifts is unsure by about that much, and those from the blank were mostly more negative than the measured ones.", "threshold_shift_of_all_cells_V": {"mean": -0.286, "standard_error": 0.068, "cells": 128, "mean_from_the_stack_with_no_layer": -0.021}, "r2SCAN": {"vacuum_step_hafnia_less_silica_eV": -0.619, "slab_gap_eV": 4.142, "highest_filled_state_shares": {"O": 0.95, "Si": 0.0, "Hf": 0.04, "Y": 0.0, "Zr": 0.01}, "lowest_empty_state_shares": {"O": 0.41, "Si": 0.01, "Hf": 0.56, "Y": 0.01, "Zr": 0.01}, "threshold_shift_V": -0.874, "largest_force_left_eV_per_angstrom": 0.091, "dopants": {"Y": {"effective_coordination_number": 5.11, "oxygen_bond_angstrom": 2.27, "share_of_its_oxygens_on_Si": 0.4, "share_of_its_oxygens_on_Hf": 0.6}, "Zr": {"effective_coordination_number": 4.7, "oxygen_bond_angstrom": 2.048, "share_of_its_oxygens_on_Si": 0.33, "share_of_its_oxygens_on_Hf": 0.71}}, "Si_O_Si_bridges": 43, "oxygens_on_one_Si": 10, "O_O_bonds": 0}, "HSE06_on_that_structure": {"vacuum_step_hafnia_less_silica_eV": -0.681, "slab_gap_eV": 5.168}, "structure_from_the_learned_potentials": {"cell_angstrom": [10.5, 10.5, 29.0], "elements": "O Si Si O O Si Si O O Si O O Si O O O O O Si O O O O O O O O O Si O O Si O O O Si Si O O O Si O O O Si O O Si O O Si Si Si O Si O O O O Si O O Si Si Si O Si Si O O O O Hf Hf O Hf Hf O O O Hf Hf O O O O O O O O O O Hf O O O Hf Hf Hf O O O O O O Hf O Hf O O O O O O O O O Hf Hf Hf O O O Hf O O O Hf O O Hf Hf Hf O O Hf O O Hf O O Hf O Hf O Y O O O O O O Zr O Zr O O Y O Y O Zr O Zr Y O", "tags": "1000101111101001001100001010101011101111000010000101110001101010001001101211121122121222121222211212211122211212112222212111111212112122221111221111111111111111111111", "positions_angstrom": [[10.396, 0.294, 9.597], [2.773, 7.508, 5.951], [5.548, 6.995, 6.755], [3.584, 1.217, 7.696], [4.908, 0.149, 10.17], [3.217, 6.475, 8.462], [10.375, 4.254, 10.19], [1.966, 1.643, 16.281], [2.435, 0.969, 9.888], [1.763, 0.453, 12.684], [8.155, 2.518, 9.078], [2.497, 7.604, 7.551], [5.44, 3.012, 15.089], [8.548, 8.969, 5.793], [0.393, 4.509, 6.53], [3.236, 9.165, 14.63], [6.854, 7.806, 7.267], [10.115, 5.268, 8.893], [3.911, 1.17, 9.295], [0.77, 7.208, 12.33], [9.142, 8.653, 8.364], [6.147, 5.694, 5.994], [2.276, 0.732, 5.564], [8.913, 0.657, 7.331], [0.815, 4.847, 11.345], [10.33, 0.14, 5.186], [0.55, 2.891, 9.594], [8.212, 4.478, 7.237], [0.908, 1.421, 10.16], [4.796, 1.503, 5.414], [9.026, 3.836, 11.048], [2.027, 4.667, 6.484], [2.956, 7.0, 9.981], [9.977, 3.065, 15.154], [4.615, 2.536, 9.724], [0.05, 9.358, 8.784], [5.268, 3.952, 9.428], [3.325, 0.773, 12.978], [6.602, 4.228, 10.311], [0.852, 1.445, 11.785], [6.69, 4.342, 6.694], [7.545, 0.778, 5.07], [4.416, 7.71, 5.799], [2.776, 3.269, 6.074], [6.44, 0.353, 10.841], [5.593, 3.934, 7.837], [2.401, 5.958, 5.516], [9.656, 5.201, 7.346], [9.346, 6.672, 6.735], [6.516, 9.902, 12.16], [8.824, 0.057, 5.798], [1.373, 5.718, 12.609], [0.6, 8.562, 11.512], [0.659, 8.371, 9.906], [1.202, 10.078, 5.891], [2.55, 5.073, 7.972], [4.798, 6.534, 8.116], [9.762, 9.29, 12.048], [4.22, 4.939, 10.11], [6.364, 1.635, 5.827], [6.994, 1.844, 11.334], [6.475, 1.238, 7.409], [7.707, 3.069, 10.536], [3.366, 1.736, 6.181], [7.773, 1.135, 8.393], [0.888, 9.844, 7.482], [3.853, 6.183, 11.064], [8.456, 7.984, 7.059], [6.737, 3.186, 5.582], [1.087, 5.482, 14.142], [7.412, 0.06, 9.559], [1.851, 8.677, 5.298], [4.617, 3.35, 19.752], [4.527, 2.213, 23.504], [2.944, 7.078, 20.035], [7.882, 3.596, 19.791], [1.347, 8.156, 19.811], [2.776, 1.065, 23.928], [9.559, 8.386, 15.053], [6.775, 2.918, 16.056], [2.774, 10.13, 22.401], [6.279, 10.129, 22.399], [2.994, 5.744, 12.354], [4.527, 3.466, 21.922], [6.387, 2.396, 19.443], [6.279, 8.756, 23.869], [9.777, 8.755, 23.88], [8.038, 8.718, 21.918], [7.91, 10.127, 18.452], [2.774, 6.317, 23.929], [9.373, 2.317, 19.944], [4.527, 0.741, 22.113], [9.774, 4.875, 22.405], [8.026, 5.994, 22.109], [6.278, 1.064, 23.927], [4.378, 4.9, 18.43], [8.192, 8.493, 19.658], [4.526, 7.464, 23.501], [9.932, 6.056, 18.391], [1.018, 8.718, 21.918], [8.029, 3.468, 21.92], [2.989, 6.549, 16.208], [6.383, 7.888, 20.127], [3.693, 2.048, 18.632], [1.026, 0.745, 22.112], [2.773, 4.877, 22.407], [4.525, 5.991, 22.114], [0.916, 3.517, 19.819], [6.16, 4.92, 20.289], [6.278, 3.506, 23.875], [2.37, 9.873, 19.78], [8.029, 0.744, 22.109], [2.748, 4.192, 20.363], [8.309, 7.35, 17.941], [1.025, 3.466, 21.925], [2.772, 8.757, 23.869], [6.276, 6.316, 23.928], [8.029, 2.211, 23.503], [6.276, 4.878, 22.404], [4.502, 8.209, 16.12], [4.528, 8.716, 21.918], [1.059, 1.728, 19.076], [1.132, 4.61, 18.068], [9.675, 0.723, 18.783], [7.316, 5.551, 15.359], [9.782, 9.876, 20.279], [9.843, 4.8, 20.223], [8.028, 7.464, 23.5], [8.472, 4.477, 18.074], [9.772, 3.504, 23.879], [10.381, 1.213, 15.687], [2.446, 0.588, 18.162], [1.023, 7.465, 23.502], [0.892, 7.454, 17.906], [9.773, 6.312, 23.93], [9.777, 10.126, 22.403], [9.776, 1.06, 23.93], [1.024, 5.992, 22.114], [4.88, 6.714, 19.628], [9.71, 5.936, 16.279], [3.784, 10.083, 16.891], [8.015, 7.361, 15.89], [2.776, 3.506, 23.88], [1.026, 2.211, 23.507], [9.892, 7.339, 19.989], [0.881, 7.178, 15.554], [5.735, 3.785, 13.726], [1.079, 0.41, 14.154], [1.906, 9.465, 11.965], [4.973, 7.435, 17.844], [7.572, 7.607, 13.679], [6.538, 8.904, 15.99], [8.545, 4.009, 16.116], [0.428, 10.445, 17.348], [3.009, 4.776, 17.017], [4.953, 7.402, 14.319], [4.111, 3.659, 15.804], [7.054, 0.602, 16.548], [5.163, 1.358, 15.068], [6.145, 5.897, 13.448], [8.574, 0.37, 14.861], [3.24, 0.645, 15.116], [5.076, 7.037, 11.644], [8.416, 9.342, 13.496], [4.418, 8.923, 12.775], [8.928, 1.777, 17.134]]}, "structure_after_r2SCAN": {"cell_angstrom": [10.5, 10.5, 29.0], "elements": "O Si Si O O Si Si O O Si O O Si O O O O O Si O O O O O O O O O Si O O Si O O O Si Si O O O Si O O O Si O O Si O O Si Si Si O Si O O O O Si O O Si Si Si O Si Si O O O O Hf Hf O Hf Hf O O O Hf Hf O O O O O O O O O O Hf O O O Hf Hf Hf O O O O O O Hf O Hf O O O O O O O O O Hf Hf Hf O O O Hf O O O Hf O O Hf Hf Hf O O Hf O O Hf O O Hf O Hf O Y O O O O O O Zr O Zr O O Y O Y O Zr O Zr Y O", "tags": "1000101111101001001100001010101011101111000010000101110001101010001001101211121122121222121222211212211122211212112222212111111212112122221111221111111111111111111111", "positions_angstrom": [[10.375, 0.308, 9.563], [2.773, 7.508, 5.951], [5.548, 6.995, 6.755], [3.584, 1.217, 7.696], [4.893, 0.182, 10.149], [3.217, 6.475, 8.462], [10.384, 4.275, 10.2], [1.96, 1.88, 16.12], [2.404, 0.977, 9.859], [1.745, 0.502, 12.622], [8.158, 2.521, 9.066], [2.497, 7.604, 7.551], [5.438, 3.165, 14.902], [8.548, 8.969, 5.793], [0.393, 4.509, 6.53], [3.226, 9.312, 14.514], [6.854, 7.806, 7.267], [10.115, 5.268, 8.893], [3.886, 1.198, 9.296], [0.754, 7.245, 12.343], [9.142, 8.653, 8.364], [6.147, 5.694, 5.994], [2.276, 0.732, 5.564], [8.913, 0.657, 7.331], [0.811, 4.882, 11.359], [10.33, 0.14, 5.186], [0.548, 2.922, 9.57], [8.212, 4.478, 7.237], [0.881, 1.441, 10.123], [4.796, 1.503, 5.414], [9.027, 3.851, 11.038], [2.027, 4.667, 6.484], [2.921, 7.014, 9.961], [9.956, 3.255, 14.952], [4.561, 2.576, 9.724], [0.05, 9.358, 8.784], [5.253, 3.972, 9.426], [3.299, 0.876, 12.854], [6.605, 4.254, 10.275], [0.8, 1.474, 11.739], [6.69, 4.342, 6.694], [7.545, 0.778, 5.07], [4.416, 7.71, 5.799], [2.776, 3.269, 6.074], [6.424, 0.393, 10.815], [5.593, 3.934, 7.837], [2.401, 5.958, 5.516], [9.656, 5.201, 7.346], [9.346, 6.672, 6.735], [6.494, 9.948, 12.125], [8.824, 0.057, 5.798], [1.381, 5.758, 12.622], [0.586, 8.589, 11.504], [0.657, 8.373, 9.9], [1.202, 10.078, 5.891], [2.55, 5.073, 7.972], [4.798, 6.534, 8.116], [9.757, 9.348, 11.991], [4.216, 4.982, 10.094], [6.364, 1.635, 5.827], [6.978, 1.876, 11.3], [6.475, 1.238, 7.409], [7.707, 3.099, 10.516], [3.366, 1.736, 6.181], [7.773, 1.135, 8.393], [0.888, 9.844, 7.482], [3.841, 6.23, 11.042], [8.456, 7.984, 7.059], [6.737, 3.186, 5.582], [1.152, 5.554, 14.169], [7.403, 0.061, 9.551], [1.851, 8.677, 5.298], [4.529, 3.615, 19.582], [4.446, 2.482, 23.333], [2.882, 7.352, 19.855], [7.8, 3.839, 19.635], [1.274, 8.411, 19.664], [2.695, 1.333, 23.757], [9.518, 8.568, 14.98], [6.767, 3.07, 15.871], [2.693, 10.399, 22.23], [6.198, 10.398, 22.228], [2.996, 5.799, 12.336], [4.446, 3.734, 21.751], [6.304, 2.66, 19.287], [6.198, 9.025, 23.698], [9.696, 9.024, 23.709], [7.957, 8.986, 21.747], [7.872, 10.366, 18.266], [2.694, 6.586, 23.758], [9.299, 2.571, 19.771], [4.446, 1.01, 21.942], [9.693, 5.144, 22.234], [7.945, 6.262, 21.938], [6.197, 1.333, 23.756], [4.273, 5.13, 18.239], [8.125, 8.743, 19.497], [4.445, 7.732, 23.33], [9.86, 6.286, 18.258], [0.938, 8.986, 21.747], [7.948, 3.736, 21.75], [2.971, 6.758, 16.109], [6.308, 8.158, 19.967], [3.605, 2.316, 18.468], [0.945, 1.013, 21.941], [2.692, 5.145, 22.236], [4.444, 6.26, 21.944], [0.856, 3.77, 19.646], [6.076, 5.188, 20.112], [6.197, 3.774, 23.704], [2.315, 10.121, 19.633], [7.948, 1.013, 21.938], [2.672, 4.469, 20.196], [8.227, 7.545, 17.813], [0.945, 3.735, 21.754], [2.692, 9.025, 23.698], [6.196, 6.584, 23.757], [7.948, 2.48, 23.332], [6.196, 5.146, 22.233], [4.487, 8.386, 15.989], [4.447, 8.985, 21.747], [1.002, 1.96, 18.952], [1.077, 4.819, 17.88], [9.623, 0.978, 18.631], [7.26, 5.679, 15.263], [9.719, 10.125, 20.11], [9.789, 5.056, 20.057], [7.947, 7.732, 23.329], [8.411, 4.697, 17.924], [9.691, 3.772, 23.708], [10.375, 1.428, 15.538], [2.383, 0.829, 18.022], [0.942, 7.733, 23.331], [0.817, 7.677, 17.756], [9.692, 6.58, 23.759], [9.696, 10.394, 22.232], [9.696, 1.329, 23.759], [0.943, 6.261, 21.943], [4.824, 6.955, 19.478], [9.652, 6.127, 16.137], [3.726, 10.271, 16.768], [7.974, 7.492, 15.772], [2.696, 3.775, 23.709], [0.945, 2.479, 23.336], [9.816, 7.588, 19.842], [0.851, 7.365, 15.462], [5.76, 3.91, 13.53], [1.082, 0.48, 14.094], [1.893, 9.502, 11.927], [5.015, 7.62, 17.683], [7.616, 7.683, 13.568], [6.534, 9.102, 15.778], [8.531, 4.158, 15.983], [0.403, 10.689, 17.216], [2.947, 4.933, 16.8], [4.958, 7.532, 14.208], [4.127, 3.846, 15.605], [7.057, 0.779, 16.353], [5.146, 1.515, 14.9], [6.166, 6.026, 13.338], [8.594, 0.555, 14.707], [3.232, 0.815, 15.003], [5.056, 7.126, 11.557], [8.4, 9.46, 13.431], [4.393, 9.015, 12.678], [8.919, 2.03, 16.959]]}, "run_times": ["melt and quench of 2 cells with the learned potential PET-MAD, 64 runs (166 atoms): 2,063 to 6,118 s each on 4 vCPUs (AMD EPYC, Intel Xeon).", "r²SCAN relaxation, 128 runs (166 atoms): 125 to 1,102 s each on 16 vCPUs (AMD EPYC, Intel Xeon).", "HSE06 single point, 4 runs (166 atoms): 423 to 1,475 s each on 16 vCPUs (AMD EPYC, Intel Xeon)."]}